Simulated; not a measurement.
{"formula": "MgCdTeSe", "space_group": "R3m", "property": "band gap's change with temperature", "method": {"name": "the non-adiabatic theory of Allen, Heine and Cardona, with r²SCAN's electrons and harmonic phonons from displaced atoms in a supercell, and a learned potential's thermal expansion", "program": "VASP 6.6.1, with our DFT code for the Born charges, the electronic permittivity and the expansion's effect on the gap; UPET 0.3.1 for the learned potentials; phonopy 4.13.0 to test the phonons; and our own scripts for the force constants, the longest polar waves, Fröhlich's estimate and the expansion", "known_error": "In our tests on tetrahedral group IV, III–V and II–VI semiconductors, 12 slopes near 300 K were typically 12% off measurement, mostly too gentle, and 15 zero-point shifts 40% off (most against the values in Miglio et al., arXiv:2011.12765), mostly too large in size, but other crystals may err far more: in LiH the method missed nearly all of the gap's measured fall from 0 to 300 K."}, "notes": ["Each shift, and each change of the cell, is from the static crystal, whose atoms are at rest. A band edge's shift is positive upward in energy. The edges' wave vectors are the ground state's, and a real or warm crystal may order its valleys otherwise. Excitons, spin–orbit coupling and the phonons' anharmonicity are left out.", "The thermal expansion is by the quasi-harmonic approximation to first order, in the learned potential PET-OMAD, on a structure that the potential relaxed and DFT didn't. Its strains are put on the cell that is given, and DFT gives their effect on the gap.", "Such potentials' expansions are typically 10 to 20% off measurement, and sometimes far more, and they often err on which axis expands more.", "The phonons were calculated in one supercell, of 108 atoms and with one wave vector for its electrons, and interpolated to a mesh of 26×26×26, with a correction for longer polar waves.", "A broadening of the levels by 20 meV leaves the polar phonons' part of the slope unsure by about 20%, and usually too steep.", "The interpolation has the atoms' dipoles but not their quadrupoles, which overstates the piezoelectric coupling to sound, and can steepen the gap's fall by a few hundredths of a meV/K.", "With Te, spin–orbit coupling can change an edge and its shift.", "The vibrations are calculated without rVV10, in the cell that was relaxed with it.", "Fröhlich's binding, αħω, is what the field of the polar phonons alone would give a carrier at its band edge, and is only for comparison. Its mass is the square of the mean of √m over directions and over the edge's bands, a polar phonon's energy from the edge.", "The gap at 300 K is the ground state's gap without spin–orbit coupling plus the shift, so it has that gap's error.", "The remaining notes are on the crystal's structure and ground state.", "The gap in r²SCAN+rVV10 is typically 20 to 30% too narrow, by our tests.", "With spin–orbit coupling a gap in r²SCAN+rVV10 is usually too narrow, so it needn't be nearer the real one than the gap without."], "values": {"slope_at_300_K_meV_per_K": -0.58, "zero_point_shift_meV": -79, "shift_at_300_K_meV": -216, "change_from_0_to_300_K_meV": -137, "band_gap_at_300_K_in_r²SCAN+rVV10_eV": 1.28, "by_vibrations_at_a_fixed_lattice": {"slope_at_300_K_meV_per_K": -0.55, "zero_point_shift_meV": -70, "shift_at_300_K_meV": -204}, "by_thermal_expansion": {"slope_at_300_K_meV_per_K": -0.03, "zero_point_shift_meV": -9, "shift_at_300_K_meV": -12}, "valence_edge_at_a_fixed_lattice": {"at": "Γ", "slope_at_300_K_meV_per_K": 0.29, "zero_point_shift_meV": 40, "shift_at_300_K_meV": 111}, "conduction_edge_at_a_fixed_lattice": {"at": "Γ", "slope_at_300_K_meV_per_K": -0.26, "zero_point_shift_meV": -30, "shift_at_300_K_meV": -92}, "frohlich_coupling": {"hole": 1.0, "electron": 0.5}, "frohlich_binding_meV": {"hole": 30, "electron": 14}, "frohlich_mass_m_e": {"hole": 0.66, "electron": 0.16}, "mean_electronic_permittivity": 5.7, "mean_static_permittivity": 8.5, "mean_polar_phonon_meV": 29, "mean_phonon_meV": 18, "rms_displacement_along_one_axis_pm": {"Mg": {"0 K": 6.3, "300 K": 13.8}, "Se": {"0 K": 4.7, "300 K": 12.8}, "Cd": {"0 K": 4.8, "300 K": 15.8}, "Te": {"0 K": 4.3, "300 K": 14.0}}, "volume_change_in_a_learned_potential_percent": {"0 K": 0.44, "300 K": 0.71}, "axes_change_at_300_K_in_a_learned_potential_percent": {"a": 0.25, "c": 0.2}}, "structure": {"cell": {"a": 4.409, "c": 21.656}, "sites": [["Mg", "3a", 0, 0, 0], ["Cd", "3a", 0, 0, 0.4864], ["Te", "3a", 0, 0, 0.8709], ["Se", "3a", 0, 0, 0.364]], "relaxed_in": "r²SCAN+rVV10", "starting_structure": "a calculated one from the Alexandria database"}, "ground_state": {"method": "r²SCAN+rVV10", "program": "our DFT code", "energy_above_hull_meV_per_atom": 72, "band_gap_eV": 1.5, "band_gap_with_spin_orbit_eV": 1.24, "magnetic_order": "none"}, "notes_on_the_results": {"notes": ["A second learned potential, PET-MAD, gives its own expansion, likewise of a structure that it relaxed, which moves the gap by −7 meV at 0 K and −14 meV at 300 K, with a slope of −0.038 meV/K.", "Halving that mesh moves the shifts at 0 and 300 K by 11 and 1 meV, and the slope by 0.04 meV/K.", "In VASP's runs for the vibrations, the gap between the wave vectors of the ground state's edges is 1.54 eV before any shift."]}, "run_times": {"this_property": ["Our DFT code, r²SCAN single point (4 atoms, 196 k-points): 7 s on 4 vCPUs (AMD EPYC).", "Our DFT code, r²SCAN DFPT permittivity and Born charges with their ground state (4 atoms, 196 k-points, further k-points of its own for the field's response): 46 s on 4 vCPUs (AMD EPYC).", "The learned potential PET-OMAD, relaxation, and quasi-harmonic phonons in supercells (4-atom unit cell): 36 s on 4 vCPUs (AMD EPYC).", "Our DFT code, r²SCAN+rVV10 single point, 7 runs (4 atoms, 338 k-points): 7 to 10 s each on 4 vCPUs (AMD EPYC), summing to 64 s.", "Our DFT code, r²SCAN+rVV10 single point with band energies, 7 runs (4 atoms, 108 k-points, bands at 39 k-points): 8 to 9 s each on 4 vCPUs (AMD EPYC), summing to 58 s.", "The learned potential PET-MAD, relaxation, and quasi-harmonic phonons in supercells (4-atom unit cell): 47 s on 4 vCPUs (AMD EPYC)."]}}